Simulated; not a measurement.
{"formula": "SrTeS3", "space_group": "P2_12_12_1", "property": "relaxed structure and formation energy", "method": {"name": "r²SCAN+rVV10", "program": "dft"}, "notes": ["A learned potential took the relaxation's first steps, and DFT finished it. No distortion of lower symmetry was looked for, except any that an order of spins or orbitals brings, so the crystal may be unstable against one.", "The values with spin–orbit coupling rest on a further run, with no atom moved. All the others leave it out.", "The hull is built from a list of measured and predicted phases of these elements, in the same method. Most of those were relaxed by a learned potential and then loosely by DFT, which in a few left the potential's cell as it was.", "A label such as S1 counts that element's sites, in the structure's order.", "The formation energy is relative to fcc Sr (ferromagnetic in r²SCAN+rVV10, unlike the real metal; the moments lower that metal by about 8 meV per Sr atom), trigonal Te and orthorhombic S₈.", "The gap in r²SCAN+rVV10 is typically 20 to 30% too narrow, by our tests."], "structure": {"cell": {"a": 4.271, "b": 8.147, "c": 14.368}, "sites": [["Sr", "4a", 0.0148, 0.1566, 0.1652], ["Te", "4a", 0.1091, 0.4051, 0.5741], ["S", "4a", 0.0094, 0.7787, 0.1377], ["S", "4a", 0.0178, 0.56, 0.7137], ["S", "4a", 0.0402, 0.4037, 1.0001]], "relaxed_in": "r²SCAN+rVV10", "before_relaxation": {"source": "a guess, made by putting other elements into another crystal's structure, and relaxing or resizing it with learned potentials", "space_group": "P2_12_12_1", "cell": {"a": 4.347, "b": 8.215, "c": 14.283}, "sites": [["Sr", "4a", 0.0189, 0.1531, 0.1646], ["Te", "4a", 0.1154, 0.4079, 0.574], ["S", "4a", 0.0071, 0.7751, 0.1369], ["S", "4a", 0.0265, 0.56, 0.7151], ["S", "4a", 0.0401, 0.4019, 0.9999]]}}, "values": {"formation_energy_eV_per_atom": -1.035, "energy_above_hull_meV_per_atom": 0, "cohesive_energy_eV_per_atom": 3.77, "band_gap_eV": 1.58, "gap_is_direct": false, "least_direct_gap_eV": 1.89, "density_g_per_cm3": 4.14, "volume_Å3_per_atom": 25.0, "magnetic_order": "none", "formation_energy_with_spin_orbit_eV_per_atom": -1.028, "band_gap_with_spin_orbit_eV": 1.52, "least_direct_gap_with_spin_orbit_eV": 1.82, "dimensions_of_bonding": 3, "is_polar": false, "nearest_neighbours_Å": {"Te–S": 2.39, "Sr–S": 3.0}, "neighbours": {"Sr": "9 S at 3.00 to 3.32 Å", "Te": "3 S (1 at 2.39, 1 at 2.40 and 1 at 2.41 Å) [TeS₃ trigonal pyramid]", "S1": "1 Te at 2.39 Å and 2 Sr at 3.00 and 3.10 Å", "S2": "1 Te at 2.40 Å and 4 Sr at 3.13 to 3.32 Å", "S3": "1 Te at 2.41 Å and 3 Sr (1 at 3.11, 1 at 3.16 and 1 at 3.30 Å)"}, "lowest_mixture_of_other_formulas": [{"formula": "SrS", "space_group": "Fm-3m", "share_of_atoms": 0.4, "formation_energy_eV_per_atom": -2.489, "structure_is_from": "the Materials Project"}, {"formula": "S", "share_of_atoms": 0.4}, {"formula": "Te", "share_of_atoms": 0.2}], "energy_above_that_mixture_meV_per_atom": -39}, "notes_on_the_results": {"notes": ["Through its 9 S, Sr shares faces with 4 Sr, edges with 2 Sr and 2 Te, and corners with 4 Sr and 5 Te. Through its 3 S, Te shares edges with 2 Sr, and corners with 5 Sr.", "Only estimates put some other structures of this formula higher, so one may still be lower. They rest partly on a stored DFT result in the DFT code's r²SCAN, shifted by a fit to the scale of the DFT code's r²SCAN+rVV10, and partly on a structure that a learned potential relaxed, and DFT didn't. The nearest are in space groups Pna2_1 and Pnma, and are estimated to lie about 20 and 40 meV per atom higher.", "The relaxed crystal is itself among the listed phases, one built by analogy with a form of SrSnS₃.", "No moments survive from a start with parallel spins.", "The band gap is indirect, from a point near k = (0.31, 0, 0) to Γ. The least direct gap lies at Γ. Here k is in the reciprocal axes of the conventional cell."], "on_the_method": {"known_error": "On compounds with a large volume per atom in our tests, it missed measured formation enthalpies by 0.06 eV per atom and volumes by 1.7% on average. Its competing phases and elements may have used any of our builds. Put on one zero, their energies agreed within 0.13 meV per atom in nine of ten, but about one magnetic run in fifty ended in another state."}}, "run_times": {"relaxation_and_ground_state": ["The learned potential PET-MAD, first guess at the structure, which DFT may not use (20 atoms): 9 s on 4 vCPUs (AMD EPYC).", "r²SCAN+rVV10 single point, 2 runs (20 atoms): 10 s (12 k-points) and 35 s (24 k-points, spin-polarised) on 4 vCPUs (AMD EPYC).", "r²SCAN+rVV10 single point (20 atoms, 84 k-points): 14 s on 16 vCPUs (AMD EPYC).", "r²SCAN+rVV10 relaxation (20 atoms, 24 k-points, 7 steps): 13 s on 16 vCPUs (AMD EPYC).", "r²SCAN+rVV10 single point with band energies, 2 runs (20 atoms, 24 k-points): 10 s (bands at 11 k-points) and 22 s (bands at 45 k-points) on 16 vCPUs (AMD EPYC).", "r²SCAN+rVV10+SOC single point with band energies (20 atoms, 12 k-points, bands at 11 k-points): 23 s on 16 vCPUs (AMD EPYC).", "Together these used 25 vCPU-minutes."]}}